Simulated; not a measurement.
{"formula": "Tl3Ca2HgF9", "space_group": "P-3m1", "property": "relaxed structure and formation energy", "method": {"name": "r²SCAN", "program": "our DFT code", "known_error": "On oxides and halides in our tests, it missed measured formation enthalpies by 0.07 eV per atom and volumes by 1% on average. Its competing phases and elements may have used any of our builds. Put on one zero, their energies agreed within 0.13 meV per atom in nine of ten, but about one magnetic run in fifty ended in another state."}, "notes": ["A learned potential took the relaxation's first steps, and DFT finished it. No distortion of lower symmetry was looked for, except any that an order of spins or orbitals brings, so the crystal may be unstable against one.", "The values with spin–orbit coupling rest on a further run, with no atom moved. All the others leave it out. In our tests on six compounds, our DFT code and VASP differed by 0.01 eV per atom on average in the coupling's effect on the formation energy.", "The hull is built from a list of measured and predicted phases of these elements, in the same method. Most of those were relaxed by a learned potential and then loosely by DFT, which in a few left the potential's cell as it was.", "Without spin–orbit coupling, which lowers free atoms of Tl, Pb, Bi and Po, the cohesive energy is too high.", "A label such as Tl1 counts that element's sites, in the structure's order.", "The formation energy is relative to hcp Tl, fcc Ca, solid Hg and F₂ molecules.", "Our list of phases has no other structure of this formula, so none was compared.", "Without spin–orbit coupling, the gap in r²SCAN of a halide of Tl or Pb is typically about 10% too narrow.", "With spin–orbit coupling a gap in r²SCAN is usually too narrow, so it needn't be nearer the real one than the gap without."], "structure": {"cell": {"a": 6.331, "c": 7.741}, "sites": [["Tl", "1a", 0, 0, 0], ["Tl", "2d", "1/3", "2/3", 0.3597], ["Ca", "2d", "1/3", "2/3", 0.8417], ["Hg", "1b", 0, 0, 0.5], ["F", "3e", 0.5, 0, 0], ["F", "6i", 0.1727, 0.8273, 0.6643]], "relaxed_in": "r²SCAN", "before_relaxation": {"source": "a calculated one from the Alexandria database", "space_group": "P-3m1", "cell": {"a": 6.429, "c": 7.874}, "sites": [["Tl", "1a", 0, 0, 0], ["Tl", "2d", "1/3", "2/3", 0.3564], ["Ca", "2d", "1/3", "2/3", 0.8422], ["Hg", "1b", 0, 0, 0.5], ["F", "3e", 0.5, 0, 0], ["F", "6i", 0.1718, 0.8282, 0.6664]]}}, "values": {"formation_energy_eV_per_atom": -2.737, "energy_above_hull_meV_per_atom": 54, "cohesive_energy_eV_per_atom": 3.99, "band_gap_eV": 4.04, "gap_is_direct": false, "least_direct_gap_eV": 4.1, "density_g_per_cm3": 6.58, "volume_Å3_per_atom": 17.91, "magnetic_order": "none", "formation_energy_with_spin_orbit_eV_per_atom": -2.693, "band_gap_with_spin_orbit_eV": 3.8, "least_direct_gap_with_spin_orbit_eV": 3.86, "dimensions_of_bonding": 3, "is_polar": false, "nearest_neighbours_Å": {"Ca–F": 2.2, "Hg–F": 2.28, "Tl–F": 2.94}, "neighbours": {"Tl1": "12 F (6 at 3.17 and 6 at 3.22 Å) [TlF₁₂ cuboctahedron]", "Tl2": "12 F (3 at 2.94, 6 at 3.17 and 3 at 3.33 Å) [TlF₁₂ cuboctahedron]", "Ca": "6 F (3 at 2.20 and 3 at 2.23 Å) [CaF₆ octahedron]", "Hg": "6 F at 2.28 Å [HgF₆ octahedron]", "F1": "2 Ca at 2.20 Å (180° apart) and 4 Tl (2 at 3.17 and 2 at 3.33 Å)", "F2": "1 Ca at 2.23 Å, 1 Hg at 2.28 Å and 4 Tl (1 at 2.94, 2 at 3.17 and 1 at 3.22 Å)"}, "shortest_distances_of_other_pairs_Å": {"Tl–Ca": 3.73, "Tl–Hg": 3.81}, "lowest_mixture_of_other_formulas": [{"formula": "CaF2", "space_group": "Fm-3m", "share_of_atoms": 0.4, "formation_energy_eV_per_atom": -4.245, "structure_is_from": "the Materials Project"}, {"formula": "Tl3F5", "space_group": "Pnma", "share_of_atoms": 0.267, "formation_energy_eV_per_atom": -2.007, "structure_is_from": "Alexandria"}, {"formula": "TlF", "space_group": "Pbcm", "share_of_atoms": 0.2, "formation_energy_eV_per_atom": -1.882, "structure_is_from": "the Materials Project"}, {"formula": "HgF", "space_group": "I4/mmm", "share_of_atoms": 0.133, "formation_energy_eV_per_atom": -1.358, "structure_is_from": "the Materials Project"}], "energy_above_that_mixture_meV_per_atom": 54}, "notes_on_the_results": {"notes": ["Through its 12 F, Tl1 shares faces with 6 Tl, 6 Ca and 2 Hg, and corners with 12 Tl. Through its 12 F, Tl2 shares faces with 6 Tl, 5 Ca and 3 Hg, and corners with 12 Tl. Through its 6 F, Ca shares faces with 8 Tl, and corners with 3 Ca (Ca–F–Ca 180°) and 3 Hg. Through its 6 F, Hg shares faces with 8 Tl, and corners with 6 Ca.", "No moments survive from a start with parallel spins.", "The band gap is indirect, from A to L. The least direct gap lies at L."]}, "run_times": {"relaxation_and_ground_state": ["The learned potential PET-MAD, first guess at the structure, which DFT may not use (15 atoms): 10 s on 4 vCPUs (AMD EPYC).", "Our DFT code, r²SCAN single point, 2 runs (15 atoms, 36 k-points): 14 s and 20 s (spin-polarised) on 4 vCPUs (Intel Xeon).", "Our DFT code, r²SCAN relaxation (15 atoms, 36 k-points, 7 steps): 31 s on 4 vCPUs (Intel Xeon).", "Our DFT code, r²SCAN relaxation (15 atoms, 144 k-points, 2 steps): 8 s on 16 vCPUs (Intel Xeon).", "Our DFT code, r²SCAN single point with band energies (15 atoms, 36 k-points, bands at 54 k-points): 10 s on 16 vCPUs (Intel Xeon).", "Our DFT code, r²SCAN single point with band energies (15 atoms, 36 k-points, bands at 52 k-points): 44 s on 4 vCPUs (Intel Xeon).", "Our DFT code, r²SCAN+SOC single point with band energies, 2 runs (15 atoms, 36 k-points): 11 s (bands at 9 k-points) and 18 s (with a search for the band edges over many further k-points) on 16 vCPUs (Intel Xeon).", "Together these used 20 vCPU-minutes."]}}